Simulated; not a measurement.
{"formula": "MgNb2O4", "space_group": "Pbcm", "property": "Seebeck coefficient against doping and temperature", "of": {"carriers": "electrons"}, "method": {"name": "Boltzmann equation at a constant relaxation time, on r²SCAN's bands with spin–orbit coupling", "program": "The DFT code and BoltzTraP2 26.3.1", "known_error": "In our only tests with gaps over 1 eV in r²SCAN, on three oxides and TiCoSb, whose gaps reach 2.2 eV, it fell short of all 14 measured coefficients, typically by a third. Our checks add no k-points between the lines that a note describes, so a value can occasionally be off by several times what they show, above all where many bands cross near an edge, as in a supercell."}, "notes": ["Each mass is that of one parabolic band with as many electrons and the same conductivity or Seebeck coefficient.", "The values without an axis are for grains of all orientations side by side.", "While one sign of carrier conducts, the coefficient depends on how the relaxation time changes with energy, and not on its length. The second set of values has scattering in proportion to the density of states, which in doped crystals missed measurements by more, nearly always falling short, and sometimes had the wrong sign.", "Doping only moves the Fermi level in the static crystal's bands, which is crude at 10²¹ per cm³. Phonon drag and polarons are left out, and whether the crystal can be so doped or so heated isn't calculated.", "The remaining notes are on the crystal's structure and ground state.", "The crystal lies 37 meV per atom above another structure of this formula, one from our own calculations in space group Pnnm.", "The gap in r²SCAN is typically 20 to 30% too narrow, by our tests."], "caution": "Some of these results are doubtful; see the notes after them.", "structure": {"cell": {"a": 4.997, "b": 11.007, "c": 5.773}, "sites": [["Mg", "4d", 0.1876, 0.0034, 0.25], ["Nb", "4c", 0.344, 0.25, 0], ["Nb", "4d", 0.1603, 0.7443, 0.25], ["O", "4d", 0.477, 0.866, 0.25], ["O", "4d", 0.4948, 0.1298, 0.25], ["O", "8e", 0.0082, 0.1267, 0.5032]], "relaxed_in": "r²SCAN", "starting_structure": "a guess, made by putting other elements into another crystal's structure, and relaxing or resizing it with learned potentials"}, "values": {"net_doping_per_cm3": [1e+18, 1e+19, 1e+20, 1e+21], "seebeck_coefficient_microvolt_per_K": {"300 K": [-629, -432, -247, -88], "600 K": [-723, -525, -329, -142], "900 K": [-767, -570, -372, -180]}, "seebeck_coefficient_with_scattering_by_density_of_states_microvolt_per_K": {"300 K": [-524, -328, -155, -64], "600 K": [-655, -458, -266, -108], "900 K": [-707, -518, -323, -142]}, "seebeck_coefficient_by_axis_microvolt_per_K": {"a": {"300 K": [-615, -419, -236, -85], "600 K": [-718, -519, -324, -140], "900 K": [-769, -572, -375, -187]}, "b": {"300 K": [-638, -441, -254, -91], "600 K": [-725, -527, -330, -138], "900 K": [-758, -561, -363, -165]}, "c": {"300 K": [-630, -433, -246, -85], "600 K": [-726, -528, -332, -150], "900 K": [-778, -581, -384, -195]}}, "conductivity_over_relaxation_time_1e18_per_ohm_m_s": {"300 K": [0.024, 0.24, 2.3, 20], "600 K": [0.02, 0.2, 2.0, 18], "900 K": [0.018, 0.18, 1.7, 16]}, "conductivity_over_relaxation_time_by_axis_1e18_per_ohm_m_s": {"a": {"300 K": [0.02, 0.2, 1.9, 15], "600 K": [0.016, 0.16, 1.5, 14], "900 K": [0.014, 0.14, 1.3, 12]}, "b": {"300 K": [0.032, 0.32, 3.1, 29], "600 K": [0.028, 0.28, 2.8, 25], "900 K": [0.024, 0.24, 2.4, 22]}, "c": {"300 K": [0.02, 0.2, 1.9, 16], "600 K": [0.017, 0.17, 1.7, 15], "900 K": [0.015, 0.15, 1.5, 14]}}, "undoped_seebeck_coefficient_microvolt_per_K": {"900 K": 229}, "undoped_seebeck_coefficient_with_scattering_by_density_of_states_microvolt_per_K": {"900 K": 764}, "undoped_seebeck_coefficient_by_axis_microvolt_per_K": {"a": {"900 K": 389}, "b": {"900 K": null}, "c": {"900 K": 335}}, "undoped_conductivity_over_relaxation_time_1e18_per_ohm_m_s": {"900 K": 0.00092}, "undoped_conductivity_over_relaxation_time_by_axis_1e18_per_ohm_m_s": {"a": {"900 K": 0.00091}, "b": {"900 K": 0.00091}, "c": {"900 K": 0.00094}}, "undoped_carriers_of_each_sign_per_cm3": {"900 K": 1.8e+16}, "fermi_level_above_the_conduction_band_bottom_eV": {"300 K": [-0.11, -0.05, 0.01, 0.11], "600 K": [-0.3, -0.18, -0.06, 0.09], "900 K": [-0.51, -0.33, -0.15, 0.06]}, "conductivity_mass_in_electron_masses": {"300 K": [1.2, 1.2, 1.2, 1.4], "600 K": [1.4, 1.4, 1.4, 1.6], "900 K": [1.6, 1.6, 1.6, 1.7]}, "seebeck_mass_in_electron_masses": {"300 K": [2.9, 2.9, 3.1, 3.1], "600 K": [3.0, 3.0, 3.0, 2.8], "900 K": [2.8, 2.8, 2.8, 2.7]}, "highest_power_factor_over_relaxation_time_1e10_W_per_m_K2_s": {"300 K": 19, "600 K": 37, "900 K": 52}, "doping_at_that_power_factor_per_cm3": {"300 K": 4e+20, "600 K": 7e+20, "900 K": 1e+21}, "seebeck_coefficient_at_that_power_factor_microvolt_per_K": {"300 K": -146, "600 K": -168, "900 K": -180}, "gap_of_these_bands_eV": 1.48}, "ground_state": {"method": "r²SCAN", "program": "dft", "energy_above_hull_meV_per_atom": 37, "magnetic_order": "none"}, "notes_on_the_results": {"notes": ["The bands have a gap of 1.48 eV, against a gap of 1.49 eV without spin–orbit coupling.", "Within 0.3 eV of their bottom, the conduction bands have minima at a point near k = (0, 0, 0.36) (2 valleys), at a point near k = (0.26, 0, 0.18) (4 valleys, 0.04 eV higher) and at the zone-boundary point k = (0, 0.5, 0) (one valley, 0.28 eV higher). Here k is in the reciprocal axes of the conventional cell. Valleys with a barrier of under 15 meV between them count as one. Where two bands cross, the interpolation can make the crossing look like a valley.", "The sums count the calculated bands' states within 1.2 eV of the band edges, with BoltzTraP2's limit on the Fermi function's argument (fd._FD_XMAX) set to 60. For the second set, our script finds the mean squared velocity at each energy in bins of 0.005 meV, on up to eight randomly shifted k-meshes.", "BoltzTraP2 interpolated the bands from 774 k-points that symmetry leaves distinct, and misses further points near the edges by about 1 meV. The crystal's lattice planes lie up to 11.0 Å apart, so each k-point near a band edge was put on a line of 16 across the zone, at right angles to those planes. As a check, the sums were repeated with lines of half as many, and with a Fourier series that is smoother from one line to the next, each time with other random shifts. That changes the given tables of Seebeck coefficients and conductivities by 2% or less, with a coefficient's size taken as at least 86 μV/K and at most 500. Any that it changes by over 5%, or doesn't give, is null, as is an axis's coefficient wherever its conductivity is. So is any mass or power factor that rests on one, or itself changes by over 10%, or whose best doping isn't settled.", "The undoped values hang on the gap, and the coefficient above all on the assumption that electrons and holes have the same relaxation time. At 900 K they hold only for a perfect crystal, since a real one's defects can outnumber so few carriers. At 300 and 600 K so few carriers cross the gap that they aren't given.", "The highest power factor is sought among the dopings of 10¹⁷ to 10²¹ per cm³ that give the coefficient the carriers' own sign, and leave the Fermi level within 0.5 eV of the gap. At 900 K it is still rising at one of those limits."]}, "run_times": {"this_property": ["r²SCAN+SOC single point with band energies, 4 runs (28 atoms, 36 k-points): from 41 s (bands at 35 k-points) to 91 s (bands at 80 k-points) on 16 vCPUs (Intel Xeon), summing to 4.2 min.", "r²SCAN+SOC single point with band energies, 4 runs (28 atoms, 36 k-points): from 3.1 min to 4.0 min (both of those: bands at 147 k-points) on 16 vCPUs (Intel Xeon), summing to 14 min.", "BoltzTraP2, band interpolation and Boltzmann transport, 3 runs (28 atoms, 18 bands): from 22 s to 29 s (both of those: 774 irreducible k-points) on 4 vCPUs (AMD EPYC), summing to 73 s.", "BoltzTraP2, band interpolation and search for valleys (28 atoms, 18 bands, 191 irreducible k-points): 2 s on 4 vCPUs (AMD EPYC).", "Together these used 5.0 vCPU-hours."]}}